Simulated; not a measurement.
{"formula": "HfGeO4", "space_group": "I4_1/a", "property": "point defect", "of": {"defect": "Cl on O's site"}, "method": {"name": "HSE06 supercell at one k-point, with the atoms relaxed from where r²SCAN left them after a search in PBEsol, and corrected for its size, with r²SCAN's changes of energy in a larger supercell of 192 atoms", "program": "VASP 6.6.1, with our DFT code for the band gap and the permittivities, and pydefect 0.10.1 for the correction", "known_error": "Twenty donors' levels were 0.13 eV from measured ones on average, but the eight deeper than 0.1 eV were 0.3 off and the worst 1.2; those tests had no larger supercell and no relaxation in the hybrid."}, "notes": ["Charges from +1 to −1 were calculated, in a supercell of 96 atoms whose images lie 9.7 Å apart. There, at one mean-value k-point, away from Γ, VASP relaxed 14 defect structures with PBEsol, and then, with r²SCAN, the best at each charge that the defect held. A relaxation stops, often at its first step in the second functional, once it is predicted to gain under 4 meV more in the first or 8 meV in the second, and that gain is counted. One that runs out of steps may have up to 50 meV left. The size correction (after Kumagai and Oba) uses a static permittivity of 13.9 to 17.3 by axis.", "Only the nearest neighbours are listed, so longer bonds may be left out.", "The remaining notes are on the crystal's structure and ground state.", "The gap in r²SCAN is typically 20 to 30% too narrow, by our tests."], "caution": "Some of these results are doubtful; see the notes after them.", "structure": {"origin_choice": 2, "cell": {"a": 4.854, "c": 10.52}, "sites": [["Hf", "4a", 0, 0.25, 0.125], ["Ge", "4b", 0, 0.25, 0.625], ["O", "16f", 0.1725, 0.0183, 0.2933]], "relaxed_in": "r²SCAN", "starting_structure": "a measured one from the Crystallography Open Database"}, "values": {"host_band_gap_eV": 6.24, "stable_charges": [1, -1], "transition_levels": [{"charges": "+1/-1", "above_valence_band_eV": 4.85, "below_conduction_band_eV": 1.39}]}, "ground_state": {"method": "r²SCAN", "program": "our DFT code", "energy_above_hull_meV_per_atom": 0, "magnetic_order": "none"}, "notes_on_the_results": {"notes": ["VASP then relaxed the perfect cell and three of the defect's structures in HSE06, on the same lattice. The perfect cell's atoms hardly moved. The valence-band top is the perfect cell's highest level, moved by r²SCAN's step from its k-point to the true top. The gap of 6.24 eV is HSE06's by our DFT code on r²SCAN's structure, plus the 0.03 eV by which relaxing widened it at the cell's k-point. These values leave out spin–orbit coupling, which hardly changes the ground state's gap.", "With r²SCAN, VASP also relaxed the states that are stable or nearly so in a larger supercell, of 192 atoms whose images lie 13.7 Å apart, and corrected them likewise. That changed their energies by +0.03 eV at +1, −0.07 eV at 0 and −0.16 eV at −1. HSE06 wasn't run in that cell, and its energies at those charges are given the same changes.", "As the Fermi level rises through the gap, the defect's charge goes from +1 to −1. (+1/−1) lies 4.85 eV above the valence-band top and 1.39 eV below the conduction-band bottom. It takes more than one electron at once (negative U), and there the charge 0 lies 0.50 eV higher.", "Counting from the valence-band top, the study from r²SCAN's energies, in HSE06's gap of 6.21 eV on r²SCAN's structure, has (+1/−1) at 4.75 eV.", "At a charge of +1, it has 2 Ge at 2.27 to 2.74 Å, 2 Hf at 2.44 to 2.53 Å and 6 O at 2.62 to 2.76 Å, where O had 2 Ge at 1.77 to 2.71 Å, 2 Hf at 2.13 to 2.26 Å and 6 O at 2.55 to 2.78 Å. At a charge of −1, it has 2 Hf at 2.46 to 2.52 Å, 2 Ge at 2.48 to 2.77 Å and 9 O at 2.61 to 2.88 Å, where O had 2 Ge at 1.77 to 2.71 Å, 2 Hf at 2.13 to 2.26 Å and 9 O at 2.55 to 2.86 Å, and one Ge atom has moved 1.0 Å away from the defect's site.", "The defect's own relaxation in HSE06 gained 0.01 eV at +1, 0.02 eV at 0 and 0.02 eV at −1.", "HSE06 often makes so wide a gap too narrow, by a few tenths of an eV or, in the widest, by over 2 eV, so levels may lie further from one edge or both than is given, and one just inside the true gap may be missed."]}, "run_times": {"this_property": ["Our DFT code, r²SCAN single point (12 atoms, 75 k-points): 5 s on 4 vCPUs (Intel Xeon 6975P-C).", "Our DFT code, HSE06 single point with band energies (12 atoms, 4×4×4 k-mesh, bands at 2 k-points): 31 s on 16 vCPUs (AMD EPYC).", "Our DFT code, r²SCAN single point with band energies (12 atoms, 147 k-points, bands at 4 k-points): 5 s on 4 vCPUs (Intel Xeon 6975P-C).", "Our DFT code, r²SCAN DFPT Γ-point phonons, permittivity and Born charges with their ground state (12 atoms, 75 k-points, further k-points of its own for the field's response): 48 s on 4 vCPUs (Intel Xeon 6975P-C).", "pydefect, finite-size charge corrections, 17 runs: 1 to 5 s each on 4 vCPUs, summing to 40 s.", "Its runs, timed or not, include those on the perfect crystal, and the semilocal search for the defect's structures."]}}